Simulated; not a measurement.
{"formula": "Ga2S3", "space_group": "Imm2", "property": "point defect", "of": {"defect": "interstitial S"}, "method": {"name": "HSE06 supercell at one k-point, with the atoms held where r²SCAN left them after a search in PBEsol, and corrected for its size", "program": "VASP 6.6.1, with our DFT code for the band gap and the permittivities, and pydefect 0.10.1 for the correction"}, "notes": ["Charges from 0 to −2 were calculated, in a supercell of 50 atoms whose images lie 11.1 Å apart. There, at one mean-value k-point, away from Γ, VASP relaxed eleven defect structures with PBEsol, and then, with r²SCAN, the best at each charge that the defect held. A relaxation stops, often at its first step in the second functional, once it is predicted to gain under 4 meV more in the first or 8 meV in the second, and that gain is counted. One that runs out of steps may have up to 50 meV left. The size correction (after Kumagai and Oba) uses a static permittivity of 7.8 to 11.1 by axis.", "Only its likeliest places were calculated, so a lower one may have been missed. Only the nearest neighbours are listed, so longer bonds may be left out.", "The remaining notes are on the crystal's structure and ground state.", "The gap in r²SCAN is typically 20 to 30% too narrow, by our tests."], "caution": "Some of these results are doubtful; see the notes after them.", "values": {"host_band_gap_eV": 2.58, "stable_charges": [0, -2], "further_charges_may_be_stable": true, "transition_levels": [{"charges": "0/-2", "above_valence_band_eV": 2.21, "below_conduction_band_eV": 0.38}]}, "structure": {"cell": {"a": 3.677, "b": 11.139, "c": 5.365}, "sites": [["Ga", "4d", 0, 0.1592, 0], ["S", "2a", 0, 0, 0.2434], ["S", "4d", 0, 0.3337, 0.236]], "relaxed_in": "r²SCAN", "starting_structure": "a calculated one from the Alexandria database"}, "ground_state": {"method": "r²SCAN", "program": "our DFT code", "energy_above_hull_meV_per_atom": 0, "magnetic_order": "none"}, "notes_on_the_results": {"notes": ["VASP then ran HSE06 on four of the defect's structures and on the perfect cell, with the atoms held. Those are the states that were stable in r²SCAN or might become so, and the hybrid hasn't tested any other charge. The valence-band top is the perfect cell's highest level, moved by r²SCAN's step from its k-point to the true top, and the gap of 2.6 eV is HSE06's by our DFT code.", "As the Fermi level rises through the gap, the defect's charge goes from 0 to −2. (0/−2) lies 2.21 eV above the valence-band top and 0.38 eV below the conduction-band bottom. It takes more than one electron at once (negative U), and there the charge −1 lies 0.50 eV higher. No positive state was found to be stable in the gap.", "Counting from the valence-band top, the study from r²SCAN's energies, in the same gap, has (0/−2) at 2.21 eV.", "At a charge of −2, it has 3 Ga at 2.25 to 2.39 Å, and one S atom has moved 1.2 Å away from it. At a charge of 0, it has 2 S at 2.32 to 2.73 Å and 2 Ga at 2.40 Å, and one S atom has moved 1.1 Å away from it.", "No run was made at a positive charge, since the search stops where PBEsol shows no level of the defect's own for more holes, so such a state isn't ruled out.", "HSE06 often makes so wide a gap too narrow, by a few tenths of an eV or, in the widest, by over 2 eV, so levels may lie further from one edge or both than is given, and one just inside the true gap may be missed.", "Another form of this crystal is 3 meV per atom lower, so this one may be unstable to a distortion that this supercell can't hold."], "on_the_method": {"known_error": "This sort of defect wasn't checked systematically, but donors' levels deeper than 0.1 eV were 0.3 eV from measured ones on average, and anion vacancies' 0.5 eV."}}, "run_times": {"this_property": ["Our DFT code, r²SCAN single point (5 atoms, 72 k-points): 5 s on 4 vCPUs (AMD EPYC).", "Our DFT code, HSE06 single point with band energies (5 atoms, 72 k-points, bands at 2 k-points): 21 s on 16 vCPUs (AMD EPYC).", "Our DFT code, r²SCAN single point with band energies (5 atoms, 243 k-points, bands at 4 k-points): 7 s on 4 vCPUs (AMD EPYC).", "Our DFT code, r²SCAN DFPT Γ-point phonons, permittivity and Born charges with their ground state (5 atoms, 128 k-points, further k-points of its own for the field's response): 19 s on 16 vCPUs (AMD EPYC).", "pydefect, finite-size charge corrections, 19 runs: 2 to 3 s each on 4 vCPUs, summing to 47 s.", "Its runs, timed or not, include those on the perfect crystal, and the semilocal search for the defect's structures."]}}